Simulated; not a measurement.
{"formula": "MgZnO2", "space_group": "P3m1", "property": "large polarons", "method": {"name": "r²SCAN, by Fröhlich's model and Feynman's solution of it, from the band masses, the Born charges and the vibrations at Γ", "program": "dft", "known_error": "In our tests on six simple semiconductors and halides, the electrons' coupling lay within 20% of the value that follows from measurements in five (listed by Devreese, arXiv:cond-mat/0004497) and was half of it in CuCl (whose measured phonon we took from memory), and holes, edges of d or f bands and compounds of Pb, Bi or Po weren't tested."}, "notes": ["Masses are in electron masses, at the polar phonons' energy from each band edge, and α is the Fröhlich coupling. The model leaves out short-range forces, which can trap a carrier whatever its α.", "The remaining notes are on the crystal's structure and ground state.", "The gap of an oxide of Zn, Cd, In or tetravalent Sn in r²SCAN is often half the real one."], "caution": "Some of these results are doubtful; see the notes after them.", "structure": {"cell": {"a": 3.092, "c": 5.162}, "sites": [["Mg", "1a", 0, 0, 0], ["Zn", "1b", "1/3", "2/3", 0.4734], ["O", "1b", "1/3", "2/3", 0.834], ["O", "1c", "2/3", "1/3", 0.2823]], "relaxed_in": "r²SCAN", "starting_structure": "a calculated one from the Alexandria database"}, "values": {"electron_frohlich_coupling": 1.34, "electron_polaron_binding_meV": 98, "electron_polaron_mass_m_e": 0.37, "hole_frohlich_coupling": 3.92, "hole_polaron_binding_meV": 299, "hole_polaron_mass_m_e": 11, "mean_longitudinal_polar_phonon_meV": 72}, "ground_state": {"method": "r²SCAN", "program": "dft", "energy_above_hull_meV_per_atom": 89, "magnetic_order": "none"}, "notes_on_the_results": {"notes": ["ε∞ is 3.67 and ε₀ is 11.0, and 1/ε∞ − 1/ε₀, as a mean over directions, is 0.181. The longitudinal polar modes that screen most lie between 51 and 89 meV.", "Electrons, at Γ: the conductivity mass is 0.29, and α uses ⟨√m⟩² = 0.29. Summed over the polar modes, α is 1.34, and with a mean phonon of 72 meV the length √(ħ/2mω) is 13.5 Å. The polaron is bound by 98.3 meV, and its mass is 0.37.", "Holes, at Γ: the conductivity mass is 3.2, and α uses ⟨√m⟩² = 2.5, over 2 bands. Summed over the polar modes, α is 3.92, and with a mean phonon of 72 meV the length √(ħ/2mω) is 4.6 Å. The polaron is bound by 299 meV, and its mass is 11. With the band's anisotropy, the coupling is taken to add to the polaron's mass as α = 4.74 would in a round band. The bands' mixing, which is left out, would make the polaron heavier. By direction and band, the masses run from about 0.36 to 7.3 or more, so one mass stands for them only roughly. So heavy a carrier, with so short a length, may really be a small polaron, which this model doesn't describe.", "The remaining notes are on the crystal's structure and ground state.", "Another structure of this formula, one from the Materials Project in space group R-3m, lies 39 meV per atom below the crystal."]}, "run_times": {"this_property": ["r²SCAN DFPT Γ-point phonons, permittivity and Born charges with their ground state (4 atoms, 450 k-points, further k-points of its own for the field's response): 20 s on 4 vCPUs (AMD EPYC).", "r²SCAN single point with band energies (4 atoms, 243 k-points, bands at 56 k-points): 5 s on 4 vCPUs (AMD EPYC).", "Together these used 1.7 vCPU-minutes."]}}